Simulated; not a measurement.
{"material": "amorphous Hf₀.₉Tb₀.₁O₁.₉₅ on monolayer WSe₂", "family": "amorphous insulators on monolayer channels", "design": {"channel": "WSe2", "host": "Hf", "guest": "Tb", "share": 0.1, "nitrogen": 0}, "what": "one periodic stack of amorphous Hf₀.₉Tb₀.₁O₁.₉₅ and monolayer WSe₂, with two interfaces", "formula": "Hf36Tb4W12H8O82Se24", "method": "A stack is periodic, with one perfect trigonal prismatic sheet of 12 formula units between the two faces of a film of the insulator. The film was melted and quenched alone by the learned potential PET-MAD, with every mass set to 25 u, and four hydrogens on each face, which extra anions balance (two H₂O in an oxide). Restraints kept it within 21 Å, the anions apart, and each hydrogen on an anion near its face. That potential, with D3's dispersion, laid the sheet on the film and set the stack's height. Then r²SCAN+rVV10 relaxed its atoms for up to about eight steps at Γ, and r²SCAN at one other k-point lined up the sheet and the film's middle by the potentials at their atoms. The insulator's edges are medians over 6 cells of the glass alone, which PET-MAD quenched and r²SCAN relaxed. They are from PBE0 with 1/ε∞ of exact exchange, in one snapshot of PET-MAD's zero-point and 300 K vibrations. The sheet is cut from the 2H crystal, as r²SCAN+rVV10 relaxes that. Its edges are the free sheet's in HSE06, each moved as spin–orbit coupling moves r²SCAN's. The code is our DFT code, but for the crystal, the spin–orbit shifts and the glass's ε∞, which are VASP's.", "check_against_measurements": {"summary": "This method failed its check, against 20 barriers for holes by photoemission on MoS₂ and WS₂ of one or more layers. A change of insulator was 1.31 eV off (root mean square), where 0.5 was allowed and predicting no change gives 1.28. The values were 1.0 eV off, and the worst, one each of TiO₂ and ZnO, 2.5 eV. Three changes of channel on silica were 0.95 eV off, against 0.57. Six conduction edges by internal photoemission were from 0.4 eV too low to 1.4 eV too high. These figures are from before hydrogen was tethered to the anions in the melt. The channel's gap, which the barrier for electrons subtracts, is unchecked, as are the density, the permittivity and the bonds.", "properties": {}}, "known_limit": "Where our DFT code holds a lanthanide's 4f shell in the core, it uses pslibrary's PAW files with an added f projector. That projector was set by agreement with VASP, so a repeat in VASP isn't wholly independent.", "caveats": ["The barriers rest on the dipoles of the film's faces, which the potential and the assumed amount of hydrogen set, and the standard errors leave that out. The potential feels no long-range field, and nothing keeps a film unpolarised. So a stack's barriers are for the film's middle, between faces whose own can differ by 2 eV. An insulator that is grown on a sheet may meet it quite differently, and its screening of the sheet's gap isn't included.", "A stack has a gap if r²SCAN gives it over 0.3 eV at its one k-point. The others are averaged in, and the mean is unsound if they are the majority.", "The learned potential treated Tb as Y. DFT has Tb with its 4f shell in the core, so the edges leave out any 4f levels.", "By our own rule, a cell is partly crystallised if its cations' strongest Bragg peak is over half a perfect crystal's. Glassy ones have 0.15 to 0.4 of it, and some lie between.", "The hybrid's gaps of these glasses can miss those of real films by about 2 eV either way. Silica's is 9.9 eV against a measured 8.9 (Afanas'ev and Stesmans, 2000).", "The quick quench leaves defects in some films, such as molecules of water, or silicon with under four anions."], "this_stack": {"electron_barrier_ev": 1.999, "hole_barrier_ev": 2.228, "r2scan_gap_at_one_k_point_ev": 2.294}, "mean_of_all_stacks": {"electron_barrier_ev": 1.515, "hole_barrier_ev": 2.712, "percent_with_a_gap": 100.0}, "partly_crystallised": false, "strongest_bragg_peak_of_the_cations": 0.404, "closest_pair_across_without_hydrogen": {"atoms": "Se–O", "angstrom": 2.96}, "hydrogens_on_no_anion": 0, "oxygens_with_two_or_more_hydrogens": 1, "quench_ps": 13.8, "structure_from_learned_potential": {"lattice_angstrom": [[11.424, 0.0, 0.0], [-5.712, 9.894, 0.0], [0.0, 0.0, 23.668]], "sites_fractional": [["W", 0.1498, 0.6452, 0.0583], ["Se", 0.8178, 0.3117, 0.9877], ["Se", 0.8148, 0.3115, 0.1286], ["W", 0.3153, 0.9766, 0.0574], ["Se", 0.9837, 0.6456, 0.9878], ["Se", 0.9822, 0.6441, 0.1286], ["W", 0.1509, 0.1448, 0.0599], ["Se", 0.8165, 0.8118, 0.9887], ["Se", 0.8163, 0.8111, 0.129], ["W", 0.3162, 0.479, 0.059], ["Se", 0.986, 0.1482, 0.991], ["Se", 0.9832, 0.1458, 0.1295], ["W", 0.4825, 0.812, 0.0585], ["Se", 0.1503, 0.4787, 0.9883], ["Se", 0.1505, 0.48, 0.1294], ["W", 0.4813, 0.3096, 0.0576], ["Se", 0.1487, 0.9788, 0.9882], ["Se", 0.1503, 0.977, 0.1291], ["W", 0.6493, 0.646, 0.0584], ["Se", 0.3145, 0.311, 0.989], ["Se", 0.318, 0.3124, 0.1293], ["W", 0.8163, 0.9782, 0.0594], ["Se", 0.4825, 0.6456, 0.9888], ["Se", 0.4834, 0.6459, 0.129], ["W", 0.6498, 0.1448, 0.0578], ["Se", 0.3163, 0.8104, 0.9871], ["Se", 0.316, 0.8119, 0.1286], ["W", 0.8172, 0.478, 0.0577], ["Se", 0.4828, 0.1441, 0.987], ["Se", 0.4812, 0.1423, 0.1268], ["W", 0.9832, 0.8114, 0.0586], ["Se", 0.649, 0.4784, 0.988], ["Se", 0.6482, 0.4766, 0.1266], ["W", 0.9837, 0.3141, 0.0594], ["Se", 0.65, 0.9779, 0.9882], ["Se", 0.6494, 0.9788, 0.1288], ["O", 0.4927, 0.2486, 0.8006], ["O", 0.1315, 0.4883, 0.3033], ["O", 0.6822, 0.1327, 0.8056], ["O", 0.1819, 0.709, 0.7275], ["O", 0.3501, 0.9051, 0.5866], ["O", 0.4117, 0.2247, 0.5452], ["O", 0.1109, 0.0917, 0.4935], ["Hf", 0.1872, 0.2152, 0.4266], ["O", 0.7185, 0.796, 0.287], ["Hf", 0.881, 0.282, 0.7924], ["Hf", 0.4833, 0.3225, 0.3869], ["O", 0.6974, 0.7557, 0.6525], ["Tb", 0.3337, 0.4798, 0.6725], ["Hf", 0.3522, 0.0885, 0.6127], ["Hf", 0.9857, 0.3725, 0.4811], ["O", 0.572, 0.1838, 0.6007], ["O", 0.6571, 0.2837, 0.7148], ["Hf", 0.9797, 0.3412, 0.3451], ["Hf", 0.5208, 0.11, 0.755], ["O", 0.1747, 0.8448, 0.4352], ["O", 0.9632, 0.8877, 0.6901], ["O", 0.8472, 0.9175, 0.4679], ["Hf", 0.1923, 0.7692, 0.5096], ["Hf", 0.085, 0.1944, 0.5625], ["O", 0.1776, 0.7066, 0.8357], ["O", 0.4149, 0.4767, 0.8723], ["Hf", 0.2383, 0.7325, 0.6455], ["O", 0.7397, 0.5924, 0.2491], ["O", 0.8726, 0.897, 0.7885], ["Hf", 0.1311, 0.876, 0.747], ["O", 0.5465, 0.1801, 0.3611], ["Hf", 0.3469, 0.7751, 0.7906], ["Hf", 0.9011, 0.8982, 0.3331], ["O", 0.6203, 0.7563, 0.7499], ["O", 0.3135, 0.1443, 0.3929], ["Hf", 0.5915, 0.8609, 0.3218], ["O", 0.049, 0.0072, 0.389], ["O", 0.578, 0.2805, 0.2409], ["Hf", 0.0241, 0.0368, 0.8348], ["O", 0.1314, 0.0554, 0.7575], ["O", 0.9998, 0.2095, 0.6451], ["O", 0.3054, 0.585, 0.4107], ["O", 0.6962, 0.1229, 0.5004], ["O", 0.9347, 0.9845, 0.5818], ["O", 0.6765, 0.4655, 0.3502], ["O", 0.4903, 0.4289, 0.6315], ["O", 0.5614, 0.9874, 0.2759], ["Hf", 0.4734, 0.6921, 0.4561], ["O", 0.7194, 0.5358, 0.7022], ["O", 0.1958, 0.9007, 0.6637], ["O", 0.5955, 0.6994, 0.3933], ["O", 0.7827, 0.0129, 0.71], ["O", 0.1245, 0.313, 0.4837], ["O", 0.8201, 0.4391, 0.8073], ["Hf", 0.9774, 0.3748, 0.6405], ["O", 0.8278, 0.2602, 0.2928], ["O", 0.3731, 0.7857, 0.4957], ["Hf", 0.0266, 0.5726, 0.7882], ["O", 0.0797, 0.6933, 0.592], ["O", 0.0191, 0.4197, 0.8371], ["O", 0.6193, 0.3779, 0.4492], ["Hf", 0.7845, 0.7328, 0.7292], ["O", 0.8411, 0.7143, 0.3653], ["O", 0.4405, 0.4398, 0.3337], ["O", 0.9581, 0.702, 0.7613], ["Hf", 0.6328, 0.1811, 0.2897], ["O", 0.221, 0.2177, 0.838], ["O", 0.45, 0.4397, 0.7507], ["Tb", 0.3844, 0.9935, 0.4069], ["O", 0.1185, 0.8927, 0.5322], ["O", 0.7895, 0.9887, 0.356], ["Hf", 0.318, 0.2385, 0.7577], ["O", 0.0698, 0.572, 0.5019], ["Tb", 0.732, 0.8117, 0.5591], ["O", 0.9411, 0.4633, 0.3932], ["Hf", 0.6572, 0.4303, 0.7767], ["O", 0.2643, 0.3671, 0.5816], ["O", 0.8593, 0.7172, 0.5816], ["O", 0.4975, 0.7813, 0.8389], ["O", 0.8553, 0.0117, 0.879], ["O", 0.8194, 0.4024, 0.4948], ["O", 0.5231, 0.6099, 0.5195], ["O", 0.1413, 0.3049, 0.3623], ["O", 0.4534, 0.6712, 0.2996], ["O", 0.8443, 0.4378, 0.6198], ["O", 0.3254, 0.9564, 0.7792], ["O", 0.378, 0.3625, 0.4502], ["Hf", 0.753, 0.0188, 0.4386], ["O", 0.9655, 0.1603, 0.7849], ["Hf", 0.5289, 0.9576, 0.5377], ["Hf", 0.0318, 0.8854, 0.6086], ["O", 0.1799, 0.0974, 0.6108], ["O", 0.8949, 0.6728, 0.474], ["Hf", 0.8878, 0.5691, 0.5514], ["O", 0.638, 0.9369, 0.5989], ["O", 0.6627, 0.4439, 0.5582], ["O", 0.4583, 0.0643, 0.4879], ["O", 0.1606, 0.5248, 0.6398], ["O", 0.6787, 0.6049, 0.8056], ["O", 0.9638, 0.4029, 0.7259], ["O", 0.4073, 0.7176, 0.6522], ["O", 0.547, 0.9181, 0.3971], ["Hf", 0.6418, 0.3825, 0.6429], ["Hf", 0.4898, 0.6011, 0.8057], ["Hf", 0.2977, 0.5088, 0.3374], ["O", 0.8949, 0.2186, 0.4204], ["O", 0.093, 0.9071, 0.8452], ["Hf", 0.0144, 0.8967, 0.4613], ["Hf", 0.8111, 0.5222, 0.4163], ["O", 0.3364, 0.6007, 0.7625], ["O", 0.9631, 0.2994, 0.5587], ["Hf", 0.6037, 0.8571, 0.6755], ["Hf", 0.4407, 0.4118, 0.5463], ["Hf", 0.633, 0.6135, 0.3275], ["O", 0.3967, 0.1583, 0.6943], ["Tb", 0.7025, 0.9453, 0.8031], ["O", 0.6191, 0.8687, 0.4946], ["O", 0.0035, 0.9328, 0.2624], ["Hf", 0.9869, 0.0875, 0.7072], ["O", 0.2007, 0.2809, 0.7107], ["Hf", 0.6151, 0.2557, 0.5159], ["O", 0.5123, 0.925, 0.7368], ["H", 0.0997, 0.9813, 0.2575], ["H", 0.5887, 0.3489, 0.2145], ["H", 0.7961, 0.6771, 0.2296], ["H", 0.7923, 0.5494, 0.2564], ["H", 0.8523, 0.0507, 0.9147], ["H", 0.1206, 0.8536, 0.8668], ["H", 0.4693, 0.4613, 0.8988], ["H", 0.2664, 0.3014, 0.8601]]}, "structure_after_r2scan": {"lattice_angstrom": [[11.424, 0.0, 0.0], [-5.712, 9.894, 0.0], [0.0, 0.0, 23.668]], "sites_fractional": [["W", 0.1818, 0.648, 0.0599], ["Se", 0.8486, 0.3134, 0.9888], ["Se", 0.8491, 0.3165, 0.1307], ["W", 0.3488, 0.9801, 0.0605], ["Se", 0.0162, 0.6489, 0.9885], ["Se", 0.0142, 0.6466, 0.1304], ["W", 0.1823, 0.1477, 0.0613], ["Se", 0.8499, 0.8162, 0.9889], ["Se", 0.8475, 0.8139, 0.1305], ["W", 0.3485, 0.4818, 0.0602], ["Se", 0.0184, 0.1495, 0.9906], ["Se", 0.0149, 0.1491, 0.1312], ["W", 0.5135, 0.8137, 0.0607], ["Se", 0.1822, 0.4816, 0.9891], ["Se", 0.182, 0.4819, 0.1309], ["W", 0.5151, 0.314, 0.0596], ["Se", 0.1828, 0.9816, 0.9905], ["Se", 0.1815, 0.9796, 0.131], ["W", 0.6816, 0.65, 0.0586], ["Se", 0.3473, 0.3132, 0.9904], ["Se", 0.3498, 0.3156, 0.1311], ["W", 0.8491, 0.9817, 0.0605], ["Se", 0.5135, 0.649, 0.9891], ["Se", 0.5158, 0.648, 0.1308], ["W", 0.6822, 0.1491, 0.0605], ["Se", 0.3482, 0.8144, 0.9892], ["Se", 0.3475, 0.8133, 0.1315], ["W", 0.8495, 0.4814, 0.0587], ["Se", 0.5149, 0.1469, 0.9894], ["Se", 0.5145, 0.1473, 0.1305], ["W", 0.0145, 0.8137, 0.0601], ["Se", 0.6811, 0.4813, 0.9883], ["Se", 0.6837, 0.4844, 0.1276], ["W", 0.0156, 0.3157, 0.0601], ["Se", 0.6794, 0.981, 0.9911], ["Se", 0.6819, 0.9814, 0.131], ["O", 0.4814, 0.2439, 0.8032], ["O", 0.1256, 0.4818, 0.3017], ["O", 0.6725, 0.1325, 0.8044], ["O", 0.1709, 0.7035, 0.7252], ["O", 0.3334, 0.8996, 0.5826], ["O", 0.4024, 0.2147, 0.5437], ["O", 0.0956, 0.0868, 0.4909], ["Hf", 0.1852, 0.2199, 0.4281], ["O", 0.7117, 0.8073, 0.2876], ["Hf", 0.8743, 0.28, 0.7937], ["Hf", 0.4827, 0.3384, 0.3852], ["O", 0.6885, 0.7533, 0.6528], ["Tb", 0.3245, 0.4716, 0.6726], ["Hf", 0.3458, 0.0845, 0.615], ["Hf", 0.9959, 0.3776, 0.4823], ["O", 0.5602, 0.1815, 0.6052], ["O", 0.6384, 0.2806, 0.7149], ["Hf", 0.9837, 0.3371, 0.3466], ["Hf", 0.5085, 0.1071, 0.7569], ["O", 0.173, 0.8486, 0.4307], ["O", 0.9567, 0.8842, 0.6883], ["O", 0.8342, 0.9148, 0.4675], ["Hf", 0.1846, 0.7754, 0.5058], ["Hf", 0.0778, 0.1863, 0.5622], ["O", 0.1641, 0.7094, 0.8331], ["O", 0.3968, 0.4735, 0.8714], ["Hf", 0.2264, 0.7241, 0.6432], ["O", 0.7381, 0.5938, 0.2586], ["O", 0.8626, 0.8958, 0.787], ["Hf", 0.1252, 0.8741, 0.7428], ["O", 0.5295, 0.1946, 0.3462], ["Hf", 0.3361, 0.7711, 0.7895], ["Hf", 0.908, 0.94, 0.3247], ["O", 0.6089, 0.7523, 0.7494], ["O", 0.314, 0.1599, 0.394], ["Hf", 0.5845, 0.8773, 0.3187], ["O", 0.0474, 0.0281, 0.3859], ["O", 0.6322, 0.3429, 0.2372], ["Hf", 0.0125, 0.0303, 0.8369], ["O", 0.1203, 0.0471, 0.7607], ["O", 0.9917, 0.202, 0.6457], ["O", 0.2913, 0.5741, 0.4112], ["O", 0.6802, 0.1093, 0.5019], ["O", 0.9253, 0.9794, 0.5818], ["O", 0.6896, 0.4892, 0.3621], ["O", 0.4842, 0.4199, 0.6333], ["O", 0.5683, 0.005, 0.2673], ["Hf", 0.455, 0.668, 0.4599], ["O", 0.7146, 0.5354, 0.7034], ["O", 0.189, 0.896, 0.6616], ["O", 0.5822, 0.7141, 0.3934], ["O", 0.7714, 0.0089, 0.7087], ["O", 0.1374, 0.3253, 0.4869], ["O", 0.8095, 0.4375, 0.8054], ["Hf", 0.9666, 0.3648, 0.6399], ["O", 0.8243, 0.2658, 0.2982], ["O", 0.3543, 0.759, 0.4991], ["Hf", 0.0147, 0.5704, 0.7864], ["O", 0.0681, 0.6956, 0.592], ["O", 0.0131, 0.4233, 0.8363], ["O", 0.6056, 0.3349, 0.4457], ["Hf", 0.7762, 0.7314, 0.7291], ["O", 0.8602, 0.7725, 0.3685], ["O", 0.4585, 0.471, 0.332], ["O", 0.9516, 0.7066, 0.762], ["Hf", 0.6366, 0.1962, 0.2828], ["O", 0.2054, 0.2127, 0.8398], ["O", 0.4395, 0.4339, 0.7513], ["Tb", 0.3809, 0.0065, 0.4017], ["O", 0.0738, 0.8667, 0.5236], ["O", 0.7905, 0.0114, 0.3536], ["Hf", 0.3058, 0.2325, 0.7607], ["O", 0.0582, 0.5773, 0.5026], ["Tb", 0.7223, 0.808, 0.5576], ["O", 0.9546, 0.4575, 0.3992], ["Hf", 0.6438, 0.4273, 0.7774], ["O", 0.259, 0.3567, 0.5844], ["O", 0.8423, 0.7064, 0.5835], ["O", 0.4856, 0.7772, 0.8381], ["O", 0.8495, 0.0267, 0.8782], ["O", 0.8133, 0.3873, 0.499], ["O", 0.5196, 0.6044, 0.5251], ["O", 0.1461, 0.3074, 0.3622], ["O", 0.4215, 0.705, 0.3017], ["O", 0.8393, 0.4357, 0.6186], ["O", 0.3128, 0.9517, 0.7805], ["O", 0.389, 0.3812, 0.451], ["Hf", 0.7418, 0.0197, 0.4375], ["O", 0.9526, 0.1553, 0.7843], ["Hf", 0.511, 0.9381, 0.5349], ["Hf", 0.0215, 0.8777, 0.6056], ["O", 0.172, 0.0869, 0.6066], ["O", 0.8647, 0.6488, 0.47], ["Hf", 0.8818, 0.5695, 0.551], ["O", 0.6228, 0.9255, 0.5968], ["O", 0.6501, 0.4336, 0.5557], ["O", 0.4418, 0.0464, 0.4876], ["O", 0.1477, 0.5174, 0.6381], ["O", 0.6672, 0.6029, 0.8059], ["O", 0.9512, 0.3951, 0.7251], ["O", 0.3963, 0.7138, 0.6509], ["O", 0.5536, 0.9545, 0.3916], ["Hf", 0.6418, 0.385, 0.6431], ["Hf", 0.4782, 0.5981, 0.8053], ["Hf", 0.3015, 0.524, 0.3345], ["O", 0.8984, 0.2161, 0.4271], ["O", 0.0716, 0.9054, 0.8604], ["Hf", 0.9899, 0.8876, 0.4496], ["Hf", 0.8037, 0.4847, 0.4251], ["O", 0.3251, 0.5962, 0.7613], ["O", 0.9588, 0.2927, 0.5584], ["Hf", 0.5934, 0.8525, 0.675], ["Hf", 0.4368, 0.4041, 0.5481], ["Hf", 0.6633, 0.6448, 0.3369], ["O", 0.3754, 0.145, 0.6981], ["Tb", 0.6924, 0.9448, 0.8025], ["O", 0.6003, 0.8559, 0.4887], ["O", 0.0092, 0.989, 0.254], ["Hf", 0.9759, 0.0804, 0.7084], ["O", 0.1896, 0.2721, 0.7118], ["Hf", 0.6021, 0.2396, 0.5184], ["O", 0.5003, 0.9208, 0.7367], ["H", 0.0934, 0.016, 0.2354], ["H", 0.5536, 0.3445, 0.2225], ["H", 0.7642, 0.6463, 0.2243], ["H", 0.7141, 0.4991, 0.2497], ["H", 0.8224, 0.0087, 0.9173], ["H", 0.1045, 0.8421, 0.8636], ["H", 0.4396, 0.4476, 0.8997], ["H", 0.2445, 0.299, 0.8601]]}, "definitions": "The barrier for holes is the channel's valence edge less the insulator's, and that for electrons is the insulator's conduction edge less the channel's. By our own rule, the glass's valence edge passes over one filled level for every 20 anions, which in oxides usually puts it 0.2 to 0.7 eV under the highest, and with nitrogen can put it further. Its conduction edge passes over up to as many empty levels that are spread over fewer than ten atoms.", "run_times": ["r²SCAN and HSE06 on the channel in our DFT code, 2 runs (3 to 12 atoms): 24 to 45 s each on 16 vCPUs (AMD EPYC, Intel Xeon).", "melt, quench and vibrations of the glass with PET-MAD, 6 runs (106 atoms): 984 to 2,112 s each on 4 vCPUs (AMD EPYC, Intel Xeon).", "r²SCAN relaxation of the glass in our DFT code, 6 runs (106 atoms): 110 to 734 s each on 16 vCPUs (AMD EPYC).", "levels of the glass in our DFT code, once with HSE06 and twice with dielectric-dependent PBE0, 6 runs (106 atoms): 487 to 1,004 s each on 16 vCPUs (AMD EPYC, Intel Xeon).", "melt and quench of the film with PET-MAD, 16 runs (130 atoms): 1,144 to 5,688 s each on 4 vCPUs (AMD EPYC, Intel Xeon).", "relaxation of the sheet on the film with PET-MAD and D3, 16 runs (166 atoms): 250 to 602 s each on 4 vCPUs (AMD EPYC, Intel Xeon).", "r²SCAN+rVV10 relaxation of the stack in our DFT code, 16 runs (166 atoms): 117 to 175 s each on 16 vCPUs (AMD EPYC, Intel Xeon)."]}